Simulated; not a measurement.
{"formula": "Y3TaO7", "space_group": "Cmcm", "property": "refractive index and optical absorption", "method": {"name": "r²SCAN by independent particles, moved to HSE06's gap, without excitons, local fields, phonons or spin–orbit coupling", "program": "dft", "known_error": "In our tests on 54 crystals with direct gaps over 1.2 eV, it missed the refractive index measured below the gap by 3% on average, while Abbe numbers were about a quarter too high, and absorption near the edge was often only half the measured."}, "notes": ["The onsets share the error of HSE06's gap. In our tests on 35 oxides of early transition metals to which it gave over 4 eV, HSE06's gap was always wider than the measured one, mostly an edge of absorption, by 1.0 eV on average.", "Coordinates of k are in the reciprocal axes of the conventional cell.", "The remaining notes are on the crystal's structure and ground state.", "In a wide-gap oxide of Ti, V, Nb, Ta, Mo or W, the gap in r²SCAN is typically 0 to 15% below the measured edge of absorption, by our tests.", "With spin–orbit coupling a gap in r²SCAN is usually too narrow, so it needn't be nearer the real one than the gap without."], "caution": "Some of these results are doubtful; see the notes after them.", "values": {"refractive_index_at_long_wavelengths": 1.99, "electronic_permittivity": 3.97, "refractive_index_at_589_nm": 2.03, "refractive_index_at_589_nm_by_polarisation": {"along a": 2.05, "along b": 2.04, "along c": 1.99}, "birefringence_at_long_wavelengths": 0.054, "birefringence_at_589_nm": 0.06, "abbe_number": 40, "onset_of_direct_absorption_at_1_per_μm_eV": 5.49, "onset_above_band_gap_eV": 0.33, "onset_of_direct_absorption_at_10_per_μm_eV": 5.99, "direct_absorption_at_589_nm_per_μm": 0, "efficiency_of_an_ideal_solar_cell_0.5_μm_thick_by_direct_absorption_percent": 0.0}, "structure": {"cell": {"a": 7.405, "b": 10.488, "c": 7.466}, "sites": [["Y", "4a", 0, 0, 0], ["Y", "8g", 0.2329, 0.267, 0.25], ["Ta", "4b", 0, 0.5, 0], ["O", "4c", 0, 0.1379, 0.25], ["O", "4c", 0, 0.4342, 0.25], ["O", "4c", 0, 0.8709, 0.25], ["O", "16h", 0.1968, 0.3754, 0.532]], "relaxed_in": "r²SCAN", "starting_structure": "a calculated one from the Materials Project"}, "ground_state": {"method": "r²SCAN", "program": "dft", "energy_above_hull_meV_per_atom": 0, "magnetic_order": "none"}, "notes_on_the_results": {"notes": ["Every transition is moved up by 1.10 eV, which makes the least direct gap 5.27 eV, as in HSE06. The band gap in HSE06 is 5.16 eV, and without phonons nothing is absorbed between the two.", "The transition across r²SCAN's least direct gap, at the zone-boundary point k = (0, 1, 0), is forbidden or nearly so: its Kane energy 2|p|²/m is under 0.01 eV. The first transition at that point whose mean Kane energy is 1 eV or more lies 1.11 eV higher.", "Some polarisation reaches 1 per μm at 5.43 eV, and at 5.59 eV all of them do, a spread of 0.16 eV. By axis, it is first reached at 5.52 eV along a, 5.59 eV along b and 5.43 eV along c.", "Up to 12 eV, the mean ε₂, smoothed, has peaks of 4.2 at 7.0 eV and 5.6 at 9.6 eV.", "Spin–orbit coupling, which is left out, narrows the least direct gap by 0.07 eV, and may move the onsets by as much."]}, "run_times": {"this_property": ["HSE06 single point with band energies (22 atoms, 3×3×3 k-mesh, bands at 3 k-points): 71 s on 16 vCPUs (AMD EPYC).", "r²SCAN single point with independent-particle optics, 2 runs (22 atoms, 60 k-points): 28 s (1 k-point for the optics, 78 empty bands) and 13 min (104 empty bands) on 4 vCPUs (Intel Xeon).", "Together these used 72 vCPU-minutes."]}}